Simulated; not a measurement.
{"formula": "Sc4Co4Ge7", "space_group": "I4/mmm", "property": "Bader charges", "method": {"name": "r²SCAN, with Bader's analysis of the density", "program": "our DFT code", "known_error": "In our tests on over 100 crystals, our DFT code's and VASP's mean charges of an element differed by 0.01 e in the median, and by about 0.3 e at most, in perchlorates, where our DFT code's match a calculation with all the electrons."}, "notes": ["Sites are numbered by element in the order of the structure's list, and are given only where an element's atoms differ by 0.05 e or more.", "A Bader charge is not an oxidation state: in a salt it's usually smaller, and in an alloy it also counts how the atoms share the space.", "Our own script averages the atoms' charges, and gives any maximum of the density on a bond between two like atoms of a non-metal or metalloid to those atoms.", "Electrons between the atoms, as in an electride, count as an atom's unless the density has a maximum there."], "caution": "The crystal's structure or ground state is in some doubt; see the notes after the results.", "values": {"mean_charges_e": {"Sc": 1.49, "Co": -0.25, "Ge": -0.71}, "charges_of_unlike_sites_e": {"Ge1": -1.53, "Ge2": -0.93, "Ge3": -0.07, "Ge4": -0.71}, "mean_basin_volumes_Å3": {"Sc": 11.0, "Co": 12.5, "Ge": 18.9}}, "structure": {"cell": {"a": 13.186, "c": 5.206}, "sites": [["Sc", "8h", 0.3597, 0.3597, 0], ["Sc", "8i", 0.1961, 0, 0], ["Co", "16k", 0.1479, 0.6479, 0.25], ["Ge", "4e", 0, 0, 0.25], ["Ge", "8h", 0.2064, 0.2064, 0], ["Ge", "8i", 0.4065, 0, 0], ["Ge", "8j", 0.2096, 0.5, 0]], "relaxed_in": "r²SCAN", "starting_structure": "a calculated one from the Materials Project"}, "ground_state": {"method": "r²SCAN", "program": "our DFT code", "energy_above_hull_meV_per_atom": 0, "magnetic_order": "antiferromagnetic"}, "notes_on_the_results": {"notes": ["The remaining notes are on the crystal's structure and ground state.", "DFT often gives a metal weak moments that the real one lacks, so this one's may not be real."]}, "run_times": {"this_property": ["Our DFT code, r²SCAN single point with Bader charges (30 atoms, 192 k-points, spin-polarised): 3.7 min on 16 vCPUs (AMD EPYC)."]}}